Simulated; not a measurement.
{"material": "amorphous Ge₂₃In₅Te₇₂", "nominal_atomic_percent": {"Ge": 23.0, "In": 5.0, "Te": 72.0}, "how_its_cells_were_made": "A learned potential (a NEP) cooled 6 melts of about 100 atoms (starting temperature 1200 K) at 0.7 K/ps, under 0.3 GPa, and another, PET-MAD, annealed them. VASP, in r²SCAN+rVV10 without spin, then relaxed each glass's atoms and volume at 0 K. The melts were cooled under a load, which was chosen to bring six trial glasses near their measured densities. So fast a quench leaves more disorder than a real glass has, and the composition may really crystallise or unmix.", "cell": "Number 4 of 6. One cell's values scatter about the glass's.", "atoms_in_the_cell": {"Ge": 23, "In": 6, "Te": 73}, "structure": {"method": "A learned potential's quench, last relaxed in r²SCAN+rVV10 by our DFT code.", "cubic_cell_side_angstrom": 15.171, "positions_angstrom": {"Ge": [[10.99, 5.67, 4.8], [13.98, 7.48, 6.5], [13.55, 3.27, 6.8], [12.27, 10.19, 4.82], [10.55, 12.96, 3.53], [3.01, 4.94, 9.2], [4.55, 14.28, 13.95], [2.04, 9.12, 8.8], [3.7, 0.87, 10.83], [1.22, 1.21, 8.41], [3.61, 5.56, 3.43], [3.56, 9.98, 12.52], [8.35, 6.47, 13.27], [1.51, 6.94, 12.19], [0.66, 3.16, 11.64], [8.7, 9.5, 11.08], [5.54, 11.14, 9.64], [14.89, 1.08, 10.55], [10.87, 8.44, 8.32], [13.54, 11.87, 1.75], [3.87, 9.03, 1.66], [5.25, 12.8, 5.92], [0.82, 9.22, 4.19]], "In": [[8.3, 10.91, 7.0], [10.92, 15.12, 0.19], [2.2, 13.82, 4.72], [0.55, 6.55, 0.88], [12.11, 0.19, 8.64], [11.94, 4.96, 0.79]], "Te": [[3.32, 3.45, 11.57], [9.89, 12.62, 14.55], [7.13, 3.2, 10.52], [14.6, 11.6, 4.34], [13.18, 7.35, 0.17], [1.28, 7.04, 6.95], [4.74, 15.1, 4.87], [13.08, 3.33, 2.76], [1.26, 9.3, 1.41], [6.62, 13.13, 8.23], [1.77, 14.71, 12.0], [12.2, 12.75, 12.17], [6.63, 4.37, 12.96], [4.23, 4.08, 5.48], [8.22, 2.76, 6.52], [9.96, 5.51, 11.26], [9.37, 0.37, 9.06], [10.87, 2.94, 4.58], [9.77, 8.73, 5.72], [1.04, 5.16, 3.28], [8.82, 15.1, 6.34], [3.13, 11.67, 10.38], [3.51, 7.48, 10.57], [6.14, 9.08, 8.1], [7.91, 7.27, 9.86], [6.67, 10.86, 11.99], [13.59, 7.82, 3.92], [13.28, 15.07, 13.42], [9.09, 5.17, 0.59], [3.06, 11.43, 6.03], [12.34, 3.72, 13.37], [6.93, 11.5, 4.34], [2.56, 5.77, 14.24], [6.34, 13.94, 0.59], [4.49, 7.97, 3.95], [4.87, 4.52, 1.36], [10.02, 10.99, 9.41], [10.99, 10.71, 2.26], [13.22, 9.76, 7.58], [2.69, 0.92, 14.37], [1.07, 3.41, 7.09], [3.02, 12.12, 14.47], [12.55, 14.35, 2.5], [9.29, 13.86, 12.05], [5.11, 7.84, 14.82], [6.79, 3.58, 4.33], [7.11, 1.4, 15.13], [0.75, 9.37, 12.86], [14.92, 2.92, 14.19], [15.03, 5.51, 10.76], [9.13, 1.5, 1.93], [4.49, 11.58, 1.71], [3.8, 0.58, 8.3], [5.7, 4.61, 8.58], [14.83, 9.54, 10.21], [11.93, 7.53, 11.35], [13.22, 0.46, 5.98], [8.41, 6.24, 5.51], [14.71, 12.58, 13.75], [4.06, 1.88, 1.83], [10.52, 1.34, 12.74], [5.88, 15.04, 11.83], [10.83, 12.52, 6.11], [1.31, 1.91, 2.67], [13.56, 13.19, 9.68], [1.18, 14.32, 2.19], [0.32, 14.32, 6.91], [8.34, 7.33, 2.2], [8.16, 14.1, 3.3], [12.87, 2.8, 9.41], [10.42, 9.14, 13.03], [12.12, 5.83, 7.36], [7.49, 9.23, 0.35]]}}, "density": {"method": "The volume that VASP's r²SCAN+rVV10 gave after the learned potential's quench.", "known_error": "It was about 4% under the measured density in 32 chalcogenide glasses and films.", "g_per_cm3": 5.55}, "thermal_conductivity": {"method": "Calculated by the harmonic theory of Allen and Feldman, in r²SCAN+rVV10 without spin, by our plane-wave PAW DFT code. That relaxed the cell's atoms again at its volume, to 0.003 eV/Å, and found its force constants by perturbation theory, at 300 eV and Γ. They were interpolated to 4×4×4 wavevectors, with the long-ranged forces of the Born charges. A mode's diffusivity sums its couplings to the others by the heat flux, and we gave that sum's delta function a Gaussian's standard deviation of 0.28 meV, which is four spacings of the lower half of the modes. The modes have Bose–Einstein statistics, and the structure is frozen at every temperature. Anharmonicity, the long free paths of sound waves, any electrons' heat and a film's interfaces are left out.", "known_error": "It usually reads low, and it failed its check on changes. For about 35 chalcogenide glasses and films at room temperature, it gave a median of about 0.75 of the measured value, and 0.6 to 1.15 for eight in ten. Most bulk selenides read about 0.7, as did Ge₂Sb₂Te₅, the best-measured film, while one laboratory's films and two Te-rich glasses mostly read high. It followed the changes among bulk Ge–Ga–Se glasses, but among like tellurides it did worse than assuming none. Other temperatures are unchecked, and many such glasses soften or crystallise below 600 K.", "cautions": ["Some of these results are doubtful; see the notes after them."], "at_300_k_w_per_m_k": 0.138, "along_x_y_and_z_at_300_k_w_per_m_k": [0.137, 0.141, 0.137], "by_temperature_w_per_m_k": {"100 K": 0.13, "150 K": 0.135, "200 K": 0.137, "250 K": 0.138, "300 K": 0.138, "400 K": 0.139, "500 K": 0.139, "600 K": 0.139}, "notes_on_the_results": {"cautions": ["In this cell, some interpolated modes away from Γ are imaginary, and are left out."]}}, "dielectric_response": {"method": "Perturbation theory in r²SCAN+rVV10 by our DFT code, on one shifted k-point, with the ions' part from the harmonic modes at Γ. One soft mode can dominate that part in a cell.", "known_error": "These weren't checked against measurements, and defect levels in a quenched cell's gap can inflate them. In 99 chalcogenide cells the electronic constant was a median 6% above that of a method in VASP, and the static one 9%. In this cell, the program warned that the k-points may be too few for this response.", "electronic_dielectric_constant": 18.4, "static_dielectric_constant": 38.4, "mean_born_charges_e": {"Ge": 2.3, "In": 3.23, "Te": -0.99}}, "run_times": ["r²SCAN+rVV10 relaxation, perturbation theory with a field and Allen–Feldman sums in our DFT code (102 atoms): 3,462 s on 16 vCPUs (AMD EPYC)."]}